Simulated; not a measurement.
{"formula": "Al2Si4O11", "space_group": "P-1", "property": "point defect", "of": {"defect": "interstitial H"}, "method": {"name": "DD-RSH-CAM supercell at one k-point, with the atoms held where r²SCAN+rVV10 left them after a search in PBEsol, and corrected for its size", "program": "VASP 6.6.1, with our DFT code for the band gap and the permittivities, and pydefect 0.10.1 for the correction", "known_error": "Hydrogen's levels were 0.13 eV from measured ones on average in eight semiconductors, though in wide gaps it came out deep where a shallow state is also seen."}, "notes": ["Charges from +1 to −1 were calculated, in a supercell of 68 atoms whose images lie 10.4 Å apart. There, at one mean-value k-point, away from Γ, VASP relaxed eleven defect structures with PBEsol, and then, with r²SCAN+rVV10, the best at each charge that the defect held. A relaxation stops, often at its first step in the second functional, once it is predicted to gain under 4 meV more in the first or 8 meV in the second, and that gain is counted. One that runs out of steps may have up to 50 meV left. The size correction (after Kumagai and Oba) uses a static permittivity of 4.1 to 5.8 by axis.", "Only its likeliest places were calculated, so a lower one may have been missed. Only the nearest neighbours are listed, so longer bonds may be left out.", "In our tests on nine oxides of Zn, Cd or main-group metals, DD-RSH-CAM's gap was always wider than the measured one, by 0.7 eV on average. So this gap may be too wide, and levels may lie nearer one edge or both than is given.", "The remaining notes are on the crystal's structure and ground state.", "The gap in r²SCAN+rVV10 is typically 20 to 30% too narrow, by our tests."], "caution": "Some of these results are doubtful; see the notes after them.", "structure": {"cell": {"a": 5.182, "b": 5.189, "c": 9.364, "alpha": 85.86, "beta": 79.27, "gamma": 61.36}, "sites": [["Al", "2i", 0.1879, 0.1873, -0.0002], ["Si", "2i", 0.2324, 0.5103, 0.7021], ["Si", "2i", 0.4129, 0.137, 0.2993], ["O", "1a", 0, 0, 0], ["O", "2i", 0.0613, 0.2812, 0.3687], ["O", "2i", 0.1163, 0.4895, 0.8749], ["O", "2i", 0.3998, 0.1813, 0.6319], ["O", "2i", 0.461, 0.6432, 0.6755], ["O", "2i", 0.449, 0.0757, 0.1259]], "relaxed_in": "r²SCAN+rVV10", "starting_structure": "a measured one from the Crystallography Open Database"}, "values": {"host_band_gap_eV": 9.13, "stable_charges": [1, -1], "transition_levels": [{"charges": "+1/-1", "above_valence_band_eV": 6.17, "below_conduction_band_eV": 2.96}]}, "ground_state": {"method": "r²SCAN+rVV10", "program": "our DFT code", "energy_above_hull_meV_per_atom": 56, "magnetic_order": "none"}, "notes_on_the_results": {"notes": ["VASP then ran DD-RSH-CAM on three of the defect's structures and on the perfect cell, with the atoms held. Those are the states that were stable in r²SCAN or might become so, and the hybrid hasn't tested any other charge. The valence-band top is the perfect cell's highest level, moved by r²SCAN's step from its k-point to the true top, and the gap of 9.1 eV is DD-RSH-CAM's by our DFT code. DD-RSH-CAM's share of exact exchange falls from 100% at short range to 42% at long range, which is the inverse of the crystal's electronic permittivity, and is half way between at 0.3 Å.", "As the Fermi level rises through the gap, the defect's charge goes from +1 to −1. (+1/−1) lies 6.17 eV above the valence-band top and 2.96 eV below the conduction-band bottom. It takes more than one electron at once (negative U), and there the charge 0 lies 1.26 eV higher.", "Counting from the valence-band top, the study from r²SCAN+rVV10's energies, in HSE06's gap of 6.1 eV, has (+1/−1) at 3.81 eV. That puts (+1/−1) 2.30 eV below HSE06's conduction-band bottom.", "At a charge of +1, it has 1 O at 0.99 Å. At a charge of −1, it has 2 Al at 1.84 Å, and one O atom has moved 1.2 Å away from it.", "At a charge of −1, DD-RSH-CAM leaves a force of 0.8 eV/Å, net of any in the perfect cell, on an atom, so that state might gain up to some tenths of an eV by relaxing."]}, "run_times": {"this_property": ["Our DFT code, r²SCAN DFPT permittivity and Born charges with their ground state (17 atoms, 60 k-points, further k-points of its own for the field's response): 35 s on 16 vCPUs (Intel Xeon).", "Our DFT code, RPA@r²SCAN dielectric matrix at one q-point with its ground state (17 atoms, 4 k-points, 905 empty bands, 150 eV screening cutoff): 14 s on 16 vCPUs (AMD EPYC).", "Our DFT code, DD-RSH-CAM single point (17 atoms, 30 k-points): 57 s on 16 vCPUs (Intel Xeon).", "Our DFT code, DD-RSH-CAM's screened stand-in single point with band energies (17 atoms, 30 k-points, bands at 1 k-point): 67 s on 16 vCPUs (AMD EPYC).", "Our DFT code, r²SCAN single point (17 atoms, 60 k-points): 8 s on 4 vCPUs (AMD EPYC).", "Our DFT code, r²SCAN single point (17 atoms, 196 k-points): 7 s on 16 vCPUs (AMD EPYC).", "Our DFT code, r²SCAN single point with band energies, 2 runs (17 atoms): 7 s (60 k-points, bands at 132 k-points) and 7 s (108 k-points, bands at 4 k-points) on 16 vCPUs (AMD EPYC).", "Our DFT code, r²SCAN single point with band energies (17 atoms, 60 k-points, bands at 7 k-points): 7 s on 4 vCPUs (AMD EPYC).", "Our DFT code, HSE06 single point with band energies (17 atoms, 30 k-points, bands at 1 k-point): 54 s on 16 vCPUs (AMD EPYC).", "Our DFT code, r²SCAN DFPT Γ-point phonons, permittivity and Born charges with their ground state (17 atoms, 60 k-points, further k-points of its own for the field's response): 27 s on 16 vCPUs (AMD EPYC).", "pydefect, finite-size charge corrections, 13 runs: 2 to 3 s each on 4 vCPUs, summing to 32 s.", "Its runs, timed or not, include those on the perfect crystal, and the semilocal search for the defect's structures."]}}